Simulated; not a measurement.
{"formula": "C13H7F4N", "space_group": "Pc", "property": "refractive index and optical absorption", "method": {"name": "r²SCAN+rVV10 by independent particles, moved to HSE06's gap, without excitons, local fields, phonons or spin–orbit coupling", "program": "dft", "known_error": "In our tests on three crystals of molecules or rare-gas atoms the refractive index was 6 to 9% too high, partly because their relaxed cells are denser than the measured ones."}, "notes": ["Local fields, which are strong in a molecule or a molecular ion, would lower the index most along its bonds, and can halve the birefringence.", "The onsets rest on HSE06's gap, which is too narrow in such crystals, and leave out excitons, which lower a real edge and so take back much of that error, or reverse it. In our two tests, that gap lay 0.3 and 0.4 eV above the measured edge of absorption.", "Coordinates of k are in the reciprocal axes of the conventional cell.", "The remaining notes are on the crystal's structure and ground state.", "In a crystal of molecules, the gap in r²SCAN+rVV10 was typically 35 to 45% narrower than by G₀W₀ in our tests."], "values": {"refractive_index_at_long_wavelengths": 1.88, "electronic_permittivity": 3.52, "refractive_index_at_589_nm": 2.01, "refractive_index_at_589_nm_by_polarisation": {"along c": 1.86, "perpendicular to the bc plane": 2.03, "along b": 2.12}, "birefringence_at_long_wavelengths": 0.161, "birefringence_at_589_nm": 0.257, "abbe_number": 7.0, "onset_of_direct_absorption_at_1_per_μm_eV": 3.15, "onset_above_band_gap_eV": 0.06, "onset_of_direct_absorption_at_10_per_μm_eV": 3.17, "direct_absorption_at_589_nm_per_μm": 0, "efficiency_of_an_ideal_solar_cell_0.5_μm_thick_by_direct_absorption_percent": 3.1}, "structure": {"cell": {"a": 4.469, "b": 9.947, "c": 11.995, "beta": 109.74}, "sites": [["C", "2a", 0, 0.0134, 0], ["C", "2a", 0.0096, 0.1032, 0.9118], ["C", "2a", 0.0184, 0.4666, 0.4574], ["C", "2a", 0.049, 0.3835, 0.3686], ["C", "2a", 0.2186, 0.4528, 0.5731], ["C", "2a", 0.2294, 0.0312, 0.1127], ["C", "2a", 0.2375, 0.2033, 0.9332], ["C", "2a", 0.2771, 0.2851, 0.393], ["C", "2a", 0.4548, 0.1324, 0.1338], ["C", "2a", 0.4517, 0.354, 0.599], ["C", "2a", 0.4625, 0.2199, 0.0439], ["C", "2a", 0.4829, 0.2699, 0.51], ["C", "2a", 0.7293, 0.1677, 0.5416], ["H", "2a", 0.1896, 0.5182, 0.6408], ["H", "2a", 0.2346, 0.0353, 0.6848], ["H", "2a", 0.2966, 0.2198, 0.3235], ["H", "2a", 0.6112, 0.3416, 0.6893], ["H", "2a", 0.6305, 0.1422, 0.2215], ["H", "2a", 0.6391, 0.2982, 0.0585], ["H", "2a", 0.8815, 0.1684, 0.6345], ["N", "2a", 0.762, 0.0839, 0.4655], ["F", "2a", 0.2307, 0.2843, 0.8423], ["F", "2a", 0.7878, 0.4407, 0.9278], ["F", "2a", 0.7921, 0.0952, 0.8031], ["F", "2a", 0.8459, 0.4017, 0.2577]], "relaxed_in": "r²SCAN+rVV10", "starting_structure": "a measured one from the Crystallography Open Database"}, "ground_state": {"method": "r²SCAN+rVV10", "program": "dft", "energy_above_hull_meV_per_atom": 363, "magnetic_order": "none"}, "notes_on_the_results": {"notes": ["Every transition is moved up by 0.68 eV, which makes the least direct gap 3.15 eV, as in HSE06. The band gap in HSE06 is 3.09 eV, and without phonons nothing is absorbed between the two.", "The transition across r²SCAN+rVV10's least direct gap, at the zone-boundary point k = (0.5, 0.5, 0), is allowed: its Kane energy 2|p|²/m is 1.11 eV, as a mean over polarisations. Another strong transition lies only 0.07 eV higher, and isn't counted.", "Some polarisation reaches 1 per μm at 3.15 eV, and at 3.99 eV all of them do, a spread of 0.84 eV. The first polarisation lies at 4° from a and the last nearly perpendicular to the ab plane, 83° apart.", "Up to 10 eV, the mean ε₂, smoothed by 0.1 eV, has 6 peaks, of which the lowest in energy and the most prominent are 4.7 at 3.3 eV, 4.0 at 4.1 eV, 3.3 at 5.6 eV and 3.4 at 6.4 eV.", "Sunlight (AM1.5G) offers 1.4 mA/cm² above the band gap of 3.09 eV, of which a film 500 nm thick on a mirror, with no reflection at its front, absorbs 1.2 by direct transitions. With only the radiative loss of a perfect absorber with that gap, a film's efficiency would be 3.1%."]}, "run_times": {"this_property": ["HSE06 single point with band energies (50 atoms, 20 k-points, bands at 6 k-points): 64 s on 16 vCPUs (Intel Xeon).", "r²SCAN+rVV10 single point with independent-particle optics (50 atoms, 40 k-points, 20-point k-mesh for the optics, 214 bands, k·p interpolation between the k-points): 32 s on 16 vCPUs (Intel Xeon).", "r²SCAN+rVV10 single point with independent-particle optics (50 atoms, 40 k-points, 1 k-point for the optics, 65 empty bands): 46 s on 16 vCPUs (Intel Xeon).", "Together these used 38 vCPU-minutes."]}}